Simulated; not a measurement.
{"formula": "VIr2Al8", "space_group": "Immm", "property": "plasma frequency and Fermi velocity", "method": {"name": "r²SCAN", "program": "The DFT code and BoltzTraP2 26.3.1", "known_error": "In our tests on 28 metals, its plasma frequencies missed the measured ones by 13% in the median and were mostly too high, most of all in the magnets Fe and FeSn, at 1.7 and 2.6 times the measured."}, "notes": ["BoltzTraP2 interpolated the bands from 221 irreducible k-points. The sums over the Fermi surface are at 300 K, without spin–orbit coupling. The plasma frequency is Drude's, unscreened. All electrons are taken to have one mean free path λ, which isn't calculated. Correlations that make electrons heavier are left out."], "structure": {"cell": {"a": 3.962, "b": 7.46, "c": 11.116}, "sites": [["V", "2a", 0, 0, 0], ["Ir", "4i", 0, 0, 0.3001], ["Al", "4h", 0, 0.1901, 0.5], ["Al", "4j", 0.5, 0, 0.1522], ["Al", "8l", 0, 0.2762, 0.1585]], "relaxed_in": "r²SCAN", "starting_structure": "a calculated one from the Alexandria database"}, "values": {"plasma_frequency_eV": 2.6, "rms_fermi_velocity_1e5_m_per_s": 5.15, "resistivity_times_mean_free_path_1e-16_ohm_m2": 41.8, "lowest_plasma_frequency_eV": 1.4, "highest_plasma_frequency_eV": 3.88, "resistivity_times_mean_free_path_along_best_axis_1e-16_ohm_m2": 21.4, "resistivity_times_mean_free_path_along_worst_axis_1e-16_ohm_m2": 103}, "ground_state": {"method": "r²SCAN", "program": "dft", "energy_above_hull_meV_per_atom": 10, "magnetic_order": "none"}, "notes_on_the_results": {"notes": ["The plasma frequency is 3.88 eV along a, 1.80 along c and 1.40 along b, with a root mean square of 2.60. On their own k-mesh, these sums have 0.15 states per eV and atom at the Fermi level.", "The resistivity times λ is 21.4 × 10⁻¹⁶ Ω m² along a, 65.4 along c and 103 along b, with a harmonic mean of 41.8."]}, "run_times": {"this_property": ["r²SCAN single point with band energies, 3 runs (11 atoms, 288 k-points): from 9 s (bands at 98 k-points) to 12 s (bands at 221 k-points) on 16 vCPUs (AMD EPYC), summing to 32 s.", "BoltzTraP2, band interpolation and Boltzmann transport, 2 runs (11 atoms, 3 bands): 3 s (98 irreducible k-points) and 3 s (221 irreducible k-points) on 4 vCPUs (AMD EPYC).", "Together these used 8.9 vCPU-minutes."]}}